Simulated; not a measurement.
{"formula": "C3H7NS", "space_group": "P2_12_12_1", "property": "orbital make-up of the electronic states", "method": {"name": "r²SCAN+rVV10, with Löwdin's projections of the states", "program": "our DFT code", "known_error": "In our tests on 61 crystals, our DFT code and VASP agreed within 0.05 eV on a centre and 1 point on a share nine times in ten, but another choice of orbitals often changes a share by 10 to 60% of itself, and typically moves a centre by 0.1 eV, or by 0.3 for an early metal's d and 0.7 for a metal's p."}, "notes": ["Our DFT code projects the states on free atoms' orbitals, made orthogonal by Löwdin's method, and our own script averages over energy, so counts and shares are approximate.", "A shell's centre is the mean energy of the middle 80% of its filled states, over all its element's atoms, and its marks are the means around their 10% and 90% points. Its count includes its share of the bonds, so a formally empty shell has one too.", "What a shell has below the lowest energy that is counted, as in the 2s bands of N, O and F, is left out, so its count can be short.", "Energies are from the valence-band top, and states are counted down to −12 eV. A shell may have gaps between its marks, so its centre is a mean and needn't be a level. Weight in a distant band can pull a mark far out, and the centre too.", "The shares of the highest filled and the lowest empty state are means over any states that are degenerate with them. Those within 0.3 eV can differ, since a flatter band nearby can outweigh that state.", "The rest of the states lies in shells that aren't named, such as most elements' outer s, or in no orbital, as between the atoms.", "The remaining notes are on the crystal's structure and ground state.", "In a crystal of molecules, the gap in r²SCAN+rVV10 was typically 35 to 45% narrower than by G₀W₀ in our tests."], "structure": {"cell": {"a": 4.698, "b": 5.878, "c": 16.627}, "sites": [["C", "4a", 0.1416, 0.2269, 0.4128], ["C", "4a", 0.1586, 0.6498, 0.2049], ["C", "4a", 0.1731, 0.402, 0.0869], ["H", "4a", -0.0269, 0.653, 0.2447], ["H", "4a", 0.0605, 0.4009, 0.4169], ["H", "4a", 0.0801, 0.3779, 0.0272], ["H", "4a", 0.191, 0.1616, 0.4726], ["H", "4a", 0.1653, 0.7727, 0.8763], ["H", "4a", 0.1839, 0.4697, 0.7274], ["H", "4a", 0.2491, 0.8209, 0.2028], ["N", "4a", 0.0718, 0.5825, 0.1246], ["S", "4a", 0.0807, 0.7807, 0.6197]], "relaxed_in": "r²SCAN+rVV10", "starting_structure": "a measured one from the Crystallography Open Database"}, "values": {"filled_shells": {"C 2p": {"electrons_per_atom": 2.9, "centre_eV": -5.76, "lower_mark_eV": -8.5, "upper_mark_eV": -3.6}, "H 1s": {"electrons_per_atom": 0.6, "centre_eV": -5.85, "lower_mark_eV": -8.9, "upper_mark_eV": -3.4}, "N 2p": {"electrons_per_atom": 2.8, "centre_eV": -5.53, "lower_mark_eV": -8.5, "upper_mark_eV": -0.8}, "S 3p": {"electrons_per_atom": 4.4, "centre_eV": -1.52, "lower_mark_eV": -5.0, "upper_mark_eV": -0.2}}, "shares_within_0.3_eV_of_the_valence_band_top_percent": {"S 3p": 87, "C 2p": 4, "H 1s": 2, "N 2p": 2, "the rest": 3}, "shares_within_0.3_eV_of_the_conduction_band_bottom_percent": {"C 2p": 49, "N 2p": 20, "S 3p": 17, "H 1s": 6, "the rest": 8}, "shares_of_the_highest_filled_state_percent": {"S 3p": 87, "C 2p": 4, "H 1s": 3, "N 2p": 2, "the rest": 4}, "shares_of_the_lowest_empty_state_percent": {"C 2p": 48, "N 2p": 20, "S 3p": 17, "H 1s": 6, "the rest": 9}}, "ground_state": {"method": "r²SCAN+rVV10", "program": "our DFT code", "energy_above_hull_meV_per_atom": 141, "magnetic_order": "none"}, "run_times": {"this_property": ["Our DFT code, r²SCAN+rVV10 single point with density of states (48 atoms, 90 k-points, 480-point k-mesh for the density of states): 95 s on 16 vCPUs (AMD EPYC)."]}}